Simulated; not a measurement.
{"formula": "Sr2AgGa4Al3", "space_group": "P-4m2", "property": "relaxed structure and formation energy", "method": {"name": "r²SCAN", "program": "dft", "known_error": "On alloys and other crystals with few anions or none in our tests, it missed measured formation enthalpies by 0.05 eV per atom and volumes by 1.5% on average. Its competing phases and elements may have used any of our builds. Put on one zero, their energies agreed within 0.13 meV per atom in nine of ten, but about one magnetic run in fifty ended in another state."}, "notes": ["A learned potential took the relaxation's first steps, and DFT finished it. No distortion of lower symmetry was looked for, except any that an order of spins or orbitals brings, so the crystal may be unstable against one.", "The hull is built from a list of measured and predicted phases of these elements, in the same method. Most of those were relaxed by a learned potential and then loosely by DFT, which in a few left the potential's cell as it was.", "In our tests the cohesive energies of 22 transition metals missed by 0.4 eV per atom on average, and a compound carries its elements' errors in proportion.", "The states at the Fermi level are averaged over about 0.1 eV.", "A label such as Ga1 counts that element's sites, in the structure's order.", "The formation energy is relative to fcc Sr (ferromagnetic in r²SCAN, unlike the real metal; the moments lower that metal by about 8 meV per Sr atom), fcc Ag, α-Ga and fcc Al.", "Our list of phases has no other structure of this formula, so none was compared."], "structure": {"cell": {"a": 4.411, "c": 10.971}, "sites": [["Sr", "2g", 0, 0.5, 0.2521], ["Ag", "1a", 0, 0, 0], ["Ga", "1c", 0.5, 0.5, 0.5], ["Ga", "1d", 0, 0, 0.5], ["Ga", "2g", 0, 0.5, 0.8652], ["Al", "1b", 0.5, 0.5, 0], ["Al", "2g", 0, 0.5, 0.6314]], "relaxed_in": "r²SCAN", "before_relaxation": {"source": "a calculated one from the Alexandria database", "space_group": "P-4m2", "cell": {"a": 4.428, "c": 11.104}, "sites": [["Sr", "2g", 0, 0.5, 0.2524], ["Ag", "1a", 0, 0, 0], ["Ga", "1c", 0.5, 0.5, 0.5], ["Ga", "1d", 0, 0, 0.5], ["Ga", "2g", 0, 0.5, 0.8639], ["Al", "1b", 0.5, 0.5, 0], ["Al", "2g", 0, 0.5, 0.6327]]}}, "values": {"formation_energy_eV_per_atom": -0.392, "energy_above_hull_meV_per_atom": 31, "cohesive_energy_eV_per_atom": 3.25, "band_gap_eV": 0.0, "states_at_fermi_level_per_eV_per_atom": 0.29, "unenhanced_sommerfeld_coefficient_mJ_per_K2_per_mol_of_atoms": 0.68, "density_g_per_cm3": 5.0, "volume_Å3_per_atom": 21.35, "magnetic_order": "none", "dimensions_of_bonding": 3, "is_polar": false, "nearest_neighbours_Å": {"Ga–Al": 2.56, "Ag–Ga": 2.66, "Sr–Al": 3.37}, "neighbours": {"Sr": "6 Al (4 at 3.37 and 2 at 3.54 Å), 8 Ga (4 at 3.37 and 4 at 3.50 Å) and 2 Ag at 3.54 Å", "Ag": "4 Ga at 2.66 Å, 4 Al at 3.12 Å and 4 Sr at 3.54 Å [distorted cuboctahedron]", "Ga1 and Ga2": "4 Al at 2.64 Å, 4 Ga at 3.12 Å and 4 Sr at 3.50 Å [distorted cuboctahedron]", "Ga3": "3 Al (1 at 2.56 and 2 at 2.66 Å), 2 Ag at 2.66 Å and 4 Sr at 3.37 Å", "Al1": "4 Ga at 2.66 Å, 4 Ag at 3.12 Å and 4 Sr at 3.54 Å [distorted cuboctahedron]", "Al2": "5 Ga (1 at 2.56 and 4 at 2.64 Å) and 4 Sr at 3.37 Å"}, "lowest_mixture_of_other_formulas": [{"formula": "SrGa2Al2", "space_group": "I4/mmm", "share_of_atoms": 0.5, "formation_energy_eV_per_atom": -0.433, "structure_is_from": "the Materials Project"}, {"formula": "SrAgGa2Al", "space_group": "I-4m2", "share_of_atoms": 0.5, "formation_energy_eV_per_atom": -0.413, "structure_is_from": "OQMD"}], "energy_above_that_mixture_meV_per_atom": 31}, "notes_on_the_results": {"notes": ["No moments survive from a start with parallel spins."]}, "run_times": {"relaxation_and_ground_state": ["The learned potential PET-MAD, first guess at the structure, which DFT may not use (10 atoms): 11 s on 4 vCPUs (AMD EPYC).", "r²SCAN single point, 4 runs (10 atoms): from 11 s (75 k-points, spin-polarised) to 19 s (384 k-points) on 4 vCPUs (AMD EPYC), summing to 60 s.", "r²SCAN relaxation (10 atoms, 196 k-points, 4 steps): 10 s on 16 vCPUs (AMD EPYC).", "r²SCAN single point with band energies (10 atoms, 200 k-points, bands at 121 k-points): 15 s on 16 vCPUs (AMD EPYC).", "Together these used 11 vCPU-minutes."]}}